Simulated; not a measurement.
{"formula": "Li3Sc3HfSe8", "space_group": "R-3m", "property": "Bader charges", "method": {"name": "r²SCAN, with Bader's analysis of the density", "program": "our DFT code", "known_error": "In our tests on over 100 crystals, our DFT code's and VASP's mean charges of an element differed by 0.01 e in the median, and by about 0.3 e at most, in perchlorates, where our DFT code's match a calculation with all the electrons."}, "notes": ["Sites are numbered by element in the order of the structure's list, and are given only where an element's atoms differ by 0.05 e or more.", "A Bader charge is not an oxidation state: in a salt it's usually smaller, and in an alloy it also counts how the atoms share the space.", "Our own script averages the atoms' charges, and gives any maximum of the density on a bond between two like atoms of a non-metal or metalloid to those atoms.", "The values leave out spin–orbit coupling.", "The remaining notes are on the crystal's structure and ground state.", "The gap in r²SCAN is typically 20 to 30% too narrow, by our tests.", "With spin–orbit coupling a gap in r²SCAN is usually too narrow, so it needn't be nearer the real one than the gap without."], "values": {"mean_charges_e": {"Li": 0.91, "Sc": 1.81, "Hf": 2.12, "Se": -1.28}, "charges_of_unlike_sites_e": {"Se1": -1.36, "Se2": -1.26}, "mean_basin_volumes_Å3": {"Li": 3.9, "Sc": 10.7, "Hf": 13.1, "Se": 34.1}}, "structure": {"cell": {"a": 7.69, "c": 19.313}, "sites": [["Li", "9d", 0.5, 0, 0.5], ["Sc", "9e", 0.5, 0, 0], ["Hf", "3a", 0, 0, 0], ["Se", "6c", 0, 0, 0.2531], ["Se", "18h", 0.165, 0.835, 0.0795]], "relaxed_in": "r²SCAN", "starting_structure": "a calculated one from the Alexandria database"}, "ground_state": {"method": "r²SCAN", "program": "our DFT code", "energy_above_hull_meV_per_atom": 1, "magnetic_order": "none"}, "run_times": {"this_property": ["Our DFT code, r²SCAN single point with Bader charges (15 atoms, 5×5×5 k-mesh): 33 s on 4 vCPUs (Intel Xeon)."]}}